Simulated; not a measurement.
{"formula": "Li2Ti6O13", "space_group": "C2/m", "property": "spin–orbit splittings at the band edges", "method": {"name": "r²SCAN with spin–orbit coupling", "program": "dft", "known_error": "In our tests on 11 semiconductors with no atom heavier than tellurium, r²SCAN's split-off energies were typically 5% under the measured ones (in Carrier and Wei, arXiv:cond-mat/0403409), while its gaps are usually too narrow, and its spin splittings have had only one test against measurement (Sakano et al., arXiv:1205.3005)."}, "notes": ["The bands, and so the gap, were made self-consistent with spin–orbit coupling, with no atom moved.", "The crystal has an inversion, which with time reversal keeps every level twofold, so no band's spins are split.", "Coordinates of k are in the reciprocal axes of the conventional cell.", "The remaining notes are on the crystal's structure and ground state.", "In a wide-gap oxide of Ti, V, Nb, Ta, Mo or W, the gap in r²SCAN is typically 0 to 15% below the measured edge of absorption, by our tests."], "values": {"r²SCAN_gap_without_the_coupling_eV": 3.43, "r²SCAN_gap_with_the_coupling_eV": 3.43, "valence_top_at": "near k = (0.42, 0.42, −0.08)", "conduction_bottom_at": "near k = (0.67, 0.39, 0.25)", "valence_spin_splitting_meV": 0, "valence_spin_splitting_coefficient_α_eV_Å": 0, "conduction_spin_splitting_meV": 0, "conduction_spin_splitting_coefficient_α_eV_Å": 0}, "measured": ["Measured: band gap 3.52 eV (powder)."], "structure": {"cell": {"a": 15.377, "b": 3.743, "c": 9.163, "beta": 99.5}, "sites": [["Li", "4i", 0.049, 0, 0.7527], ["Ti", "4i", 0.115, 0, 0.0939], ["Ti", "4i", 0.167, 0, 0.4354], ["Ti", "4i", 0.2295, 0, 0.7711], ["O", "2a", 0, 0, 0], ["O", "4i", 0.0736, 0, 0.2879], ["O", "4i", 0.1292, 0, 0.6129], ["O", "4i", 0.1584, 0, 0.9049], ["O", "4i", 0.2389, 0, 0.2432], ["O", "4i", 0.2958, 0, 0.5725], ["O", "4i", 0.3531, 0, 0.8878]], "relaxed_in": "r²SCAN", "starting_structure": "a measured one from the Crystallography Open Database"}, "ground_state": {"method": "r²SCAN", "program": "dft", "energy_above_hull_meV_per_atom": 27, "magnetic_order": "none"}, "notes_on_the_results": {"notes": ["Without the coupling, neither edge is a threefold level that lies clear of the other bands, so no split-off energy is given."]}, "run_times": {"this_property": ["r²SCAN+SOC single point with band energies (21 atoms, 36 k-points, with a search for the band edges over many further k-points): 14 s on 16 vCPUs (AMD EPYC)."]}}